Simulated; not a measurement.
{"material": "P-3m1 PtSe₂(0001) on P4₂/mnm TiO₂(110)", "family": "metals on semiconductors and insulators", "design": {"substrate": "TiO2", "film": "PtSe2", "fit": 1}, "method": "One abrupt interface between two stoichiometric slabs in vacuum, at 0 K, with the film strained to the substrate. Indices are on the axes of each space group's standard setting. Each crystal was relaxed beforehand in r²SCAN+rVV10 in VASP. The learned potential PET-MAD ranked its faces and endings, and with D3 chose the arrangement, and but for magnetic metals and some other magnets set the film's thinning and inner displacements and each slab's far face, which DFT holds as they are. r²SCAN+rVV10 in our DFT code (PAW, 480 eV, dipole correction) relaxed up to 6 Å on each side of the interface, and the same atoms of each slab alone, for up to three pairs of endings. The values are those of the pair with the highest work of separation less the cost of its two cuts, which is the potential's less what the bare slabs gain in DFT. Band edges are those of the unstrained bulk crystals in HSE06, plus any spin–orbit shift from r²SCAN in VASP, lined up by the atoms' potentials in each slab's middle, and followed to the interface along any field there.", "check_against_measurements": {"summary": "The barriers were compared with published measurements on 249 pairs, whatever face was measured and with a pair's two barriers related by its measured gap, and were 0.45 eV off for electrons and 0.53 for holes (root mean square), with the largest misses on wide gaps. Their differences between two substrates under one metal beat predicting none, though for electrons only narrowly without the gaps of over 5 eV, but those between two metals on one substrate didn't: they were 0.44 eV off against 0.38, though 70% of those measured at 0.2 eV or more had the right sign. The works were compared with those of 62 pairs, mostly from liquid drops on ceramics or glass and then raised by 28% (the median by which the solid metals' calculated surface energies exceed their liquids' measured surface tensions), and were 0.76 J/m² too high on average, most of all on nitrides, SiC and diamond, and their differences were worse than predicting none (1.04 against 0.54 J/m²). The dipole is unchecked. Where two metals' barriers were calculated to differ by 0.65 eV or more, the measured difference was typically a third of that, so a ranking of metals is the calculation's, and may not hold in real contacts. The 25 electron barriers that were calculated at 0.6 eV or less, with 1.5 eV or more for holes, were 0.5 eV too low on average. About a fifth of the library was added after this comparison: most of its magnets, ordered alloys and semimetals, every crystal of over 24 atoms, and those with Pr, Nd or a noble gas. Eleven electron barriers with those metals, seven of them Cr's, were then 0.77 eV off, or 0.43 without Cr on BN, which was 2.2 eV too low. Three more were stopped unfinished.", "properties": {"electron barrier": {"bar": "missed, with an error in a change of substrate of 0.63 eV, against a bar of 0.40 and 1.31 for predicting no change", "least_change_taken_as_resolved": "0.65 eV"}, "hole barrier": {"bar": "missed, with an error in a change of substrate of 0.80 eV, against a bar of 0.40 and 1.71 for predicting no change", "least_change_taken_as_resolved": "0.8 eV"}}, "failed": {"a barrier's change between two metals on one substrate": "an error of 0.44 eV, against a bar of 0.40 and 0.38 for predicting no change", "work of separation": "an error in a change of 1.04 J/m², against a bar of 0.45 and 0.54 for predicting no change"}}, "known_limit": "Against measurements of liquid metals on crystals with a gap, this method's works of separation did worse than predicting no change. They are those of ideal, clean faces, and can be many times the measured ones, above all on diamond, SiC and nitrides.", "warnings": ["Nothing tests how far the two crystals would react in time, or whether this interface could be grown. Other faces, endings or oxygen contents can give very different values."], "caution": "Some of these results are doubtful; see the notes after them.", "substrate": {"formula": "TiO2", "space_group": "P4_2/mnm", "lattice_lengths_A": [4.587, 4.587, 2.957], "face": "(110)", "cells_in_the_ending": 1, "outer_planes_before_relaxing": "O, Ti₂O₂ at 1.3 Å, O at 2.5 Å", "on_the_relaxed_bare_face": "each element's outermost atom lies at a depth of 0.0 Å for O and 1.1 Å for Ti", "hse06_gap_eV": 3.37, "r2scan_rvv10_gap_without_spin_orbit_coupling_eV": 2.21, "spin_orbit_coupling_included": false, "bare_ionisation_energy_eV": 8.07, "bare_electron_affinity_eV": 4.69}, "film": {"formula": "PtSe2", "space_group": "P-3m1", "lattice_lengths_A": [3.73, 3.73, 5.346], "face": "(0001)", "cells_in_the_ending": 1, "outer_planes_before_relaxing": "Se, Pt at 1.3 Å, Se at 2.6 Å", "on_the_relaxed_bare_face": "each element's outermost atom lies at a depth of 0.0 Å for Se and 1.3 Å for Pt", "note": "The lattice lengths are the unstrained crystal's, and the bare levels the strained film's.", "bare_work_function_eV": 4.95}, "fit": "8 cells of PtSe₂(0001) on 5 of TiO₂(110), with [1-100] along [1-10], in 95.9 Å² and 252 atoms; the film is strained by +0.4% and −0.9% in the plane and +0.4% along its normal", "values": {"electron_barrier_eV": 0.64, "hole_barrier_eV": 2.73, "work_of_separation_J_per_m2": 0.32, "shortest_distance_across_A": 2.97, "interface_dipole_eV": -0.38}, "standard_errors": {"electron_barrier_eV": 0.18, "hole_barrier_eV": 0.18, "interface_dipole_eV": 0.18}, "definitions": {"electron_barrier_eV": "The substrate's conduction edge less the Fermi level.", "hole_barrier_eV": "The Fermi level less the substrate's valence edge.", "work_of_separation_J_per_m2": "The energy to part the interface into two relaxed slabs, with the film still strained.", "shortest_distance_across_A": "The shortest distance between an atom of the substrate and one of the film.", "interface_dipole_eV": "How far joining raises the film's levels against the substrate's, from where a common vacuum level puts them.", "standard_errors": "Rough allowances for tied endings, a field in a slab, charge in r²SCAN's bands or a semimetal's gap on the k-mesh. They aren't statistical, and leave out the method's own error."}, "search": ["the learned potential PET-MAD, with D3's dispersion, relaxed 32 placings, and has a work of separation of 0.42 J/m² for this one", "TiO₂ ends, before relaxing and in one cell of its face, in O, Ti₂O₂ at 1.3 Å, O at 2.5 Å", "PtSe₂ ends, before relaxing and in one cell of its face, in Se, Pt at 1.3 Å, Se at 2.6 Å"], "other_endings": [], "bonding": "shortest distance across 2.97 Å (Se–O, the film's atom first); contacts within 1.17 times their covalent radii and 0.7 Å of both atoms' shortest: none", "structure": {"cell_A": [[0.0, 6.488, 0.0], [-14.787, 0.0, 0.0], [0.0, 0.0, 48.0]], "symbols": "O Ti Ti O O O O Ti Ti O O O O Ti Ti O O O O Ti Ti O O O O Ti Ti O O O O Ti Ti O O O O Ti Ti O O O O Ti Ti O O O O Ti Ti O O O O Ti Ti O O O O Ti Ti O O O O Ti Ti O O O O Ti Ti O O O O Ti Ti O O O O Ti Ti O O O O Ti Ti O O O O Ti Ti O O O O Ti Ti O O O O Ti Ti O O O O Ti Ti O O O O Ti Ti O O O O Ti Ti O O O O Ti Ti O O O O Ti Ti O O O O Ti Ti O O O O Ti Ti O O O O Ti Ti O O O O Ti Ti O O O O Ti Ti O O O O Ti Ti O O O Se Pt Se Se Pt Se Se Pt Se Se Pt Se Se Pt Se Se Pt Se Se Pt Se Se Pt Se Se Pt Se Se Pt Se Se Pt Se Se Pt Se Se Pt Se Se Pt Se Se Pt Se Se Pt Se Se Pt Se Se Pt Se Se Pt Se Se Pt Se Se Pt Se Se Pt Se Se Pt Se Se Pt Se", "substrate_atoms": 180, "positions_from_the_learned_potential_A": [[-11.82, 6.48, 6.86], [-11.83, 3.24, 8.32], [-10.33, 0.0, 7.92], [-10.35, 2.03, 7.99], [-10.34, 4.46, 8.0], [-11.83, 0.0, 9.4], [-11.83, 3.24, 10.12], [-11.82, 6.49, 11.25], [-10.35, 3.24, 11.47], [-10.35, 5.19, 11.36], [-10.35, 1.3, 11.36], [-11.83, 3.24, 12.65], [-11.83, 0.0, 13.35], [-11.83, 3.24, 14.62], [-10.35, 0.0, 14.62], [-10.35, 1.97, 14.62], [-10.35, 4.51, 14.62], [-11.83, 0.0, 15.89], [-11.83, 3.24, 16.6], [-11.83, 0.0, 17.87], [-10.35, 3.24, 17.87], [-10.35, 5.22, 17.87], [-10.35, 1.27, 17.87], [-11.83, 3.24, 19.14], [-11.83, 0.0, 19.84], [-11.83, 3.15, 21.19], [-10.35, 6.38, 21.01], [-10.35, 1.94, 21.13], [-10.35, 4.53, 21.11], [-11.83, 6.47, 22.38], [-11.83, 3.27, 23.06], [-11.83, 6.49, 24.17], [-10.36, 3.25, 24.51], [-10.35, 5.27, 24.51], [-10.36, 1.23, 24.48], [-11.84, 3.21, 25.59], [-8.86, 6.48, 6.86], [-8.87, 3.24, 8.32], [-7.38, 0.0, 7.92], [-7.39, 2.03, 7.99], [-7.39, 4.46, 8.0], [-8.87, 0.0, 9.4], [-8.87, 3.24, 10.12], [-8.86, 6.49, 11.25], [-7.39, 3.24, 11.47], [-7.39, 5.19, 11.36], [-7.39, 1.3, 11.36], [-8.87, 3.24, 12.65], [-8.87, 0.0, 13.35], [-8.87, 3.24, 14.62], [-7.39, 0.0, 14.62], [-7.39, 1.97, 14.62], [-7.39, 4.51, 14.62], [-8.87, 0.0, 15.89], [-8.87, 3.24, 16.6], [-8.87, 0.0, 17.87], [-7.39, 3.24, 17.87], [-7.39, 5.22, 17.87], [-7.39, 1.27, 17.87], [-8.87, 3.24, 19.14], [-8.87, 0.0, 19.84], [-8.87, 3.17, 21.2], [-7.39, 6.4, 21.01], [-7.39, 1.94, 21.13], [-7.39, 4.53, 21.12], [-8.87, 6.48, 22.38], [-8.87, 3.25, 23.07], [-8.88, 0.01, 24.17], [-7.4, 3.27, 24.52], [-7.39, 5.29, 24.49], [-7.4, 1.24, 24.52], [-8.88, 3.27, 25.61], [-5.9, 6.48, 6.86], [-5.91, 3.24, 8.32], [-4.42, 0.0, 7.92], [-4.43, 2.03, 7.99], [-4.43, 4.46, 8.0], [-5.91, 0.0, 9.4], [-5.91, 3.24, 10.12], [-5.9, 6.49, 11.25], [-4.44, 3.24, 11.47], [-4.44, 5.19, 11.36], [-4.44, 1.3, 11.36], [-5.91, 3.24, 12.65], [-5.91, 0.0, 13.35], [-5.91, 3.24, 14.62], [-4.44, 0.0, 14.62], [-4.44, 1.97, 14.62], [-4.44, 4.51, 14.62], [-5.91, 0.0, 15.89], [-5.91, 3.24, 16.6], [-5.91, 0.0, 17.87], [-4.44, 3.24, 17.87], [-4.44, 5.22, 17.87], [-4.44, 1.27, 17.87], [-5.91, 3.24, 19.14], [-5.91, 0.0, 19.84], [-5.92, 3.18, 21.2], [-4.44, 6.41, 21.01], [-4.44, 1.94, 21.13], [-4.44, 4.54, 21.12], [-5.92, 0.01, 22.38], [-5.92, 3.25, 23.08], [-5.92, 0.03, 24.17], [-4.44, 3.27, 24.52], [-4.44, 5.29, 24.5], [-4.44, 1.24, 24.52], [-5.92, 3.3, 25.62], [-2.95, 6.48, 6.86], [-2.95, 3.24, 8.32], [-1.46, 0.0, 7.92], [-1.47, 2.03, 7.99], [-1.47, 4.46, 8.0], [-2.96, 0.0, 9.4], [-2.96, 3.24, 10.12], [-2.95, 6.49, 11.25], [-1.48, 3.24, 11.47], [-1.48, 5.19, 11.36], [-1.48, 1.3, 11.36], [-2.96, 3.24, 12.65], [-2.96, 0.0, 13.35], [-2.96, 3.24, 14.62], [-1.48, 0.0, 14.62], [-1.48, 1.97, 14.62], [-1.48, 4.51, 14.62], [-2.96, 0.0, 15.89], [-2.96, 3.24, 16.6], [-2.96, 0.0, 17.87], [-1.48, 3.24, 17.87], [-1.48, 5.22, 17.87], [-1.48, 1.27, 17.87], [-2.96, 3.24, 19.14], [-2.96, 0.0, 19.84], [-2.96, 3.19, 21.2], [-1.48, 6.41, 21.01], [-1.48, 1.94, 21.13], [-1.48, 4.53, 21.11], [-2.96, 6.48, 22.38], [-2.96, 3.26, 23.07], [-2.96, 0.01, 24.17], [-1.48, 3.25, 24.51], [-1.48, 5.28, 24.51], [-1.48, 1.23, 24.48], [-2.96, 3.27, 25.61], [-14.78, 6.48, 6.86], [-14.78, 3.24, 8.32], [-13.29, 0.0, 7.92], [-13.3, 2.03, 7.99], [-13.3, 4.46, 8.0], [-14.79, 0.0, 9.4], [-14.79, 3.24, 10.12], [-14.78, 6.49, 11.25], [-13.31, 3.24, 11.47], [-13.31, 5.19, 11.36], [-13.31, 1.3, 11.36], [0.0, 3.24, 12.65], [0.0, 0.0, 13.35], [0.0, 3.24, 14.62], [-13.31, 0.0, 14.62], [-13.31, 1.97, 14.62], [-13.31, 4.51, 14.62], [0.0, 0.0, 15.89], [0.0, 3.24, 16.6], [0.0, 0.0, 17.87], [-13.31, 3.24, 17.87], [-13.31, 5.22, 17.87], [-13.31, 1.27, 17.87], [0.0, 3.24, 19.14], [0.0, 0.0, 19.84], [-0.01, 3.17, 21.19], [-13.31, 6.38, 21.0], [-13.31, 1.94, 21.13], [-13.31, 4.53, 21.11], [-0.0, 6.47, 22.38], [-0.0, 3.27, 23.06], [-0.0, 6.48, 24.17], [-13.31, 3.24, 24.5], [-13.31, 5.27, 24.53], [-13.31, 1.22, 24.47], [-0.0, 3.21, 25.59], [-4.07, 0.6, 41.14], [-2.22, 6.0, 39.82], [-2.22, 1.67, 38.53], [-4.07, 0.56, 35.81], [-2.22, 5.96, 34.51], [-2.22, 1.63, 33.2], [-4.07, 0.52, 30.53], [-2.22, 5.92, 29.25], [-2.22, 1.56, 27.92], [-7.76, 0.6, 41.14], [-5.92, 6.0, 39.82], [-5.91, 1.67, 38.53], [-7.77, 0.56, 35.81], [-5.92, 5.96, 34.51], [-5.92, 1.63, 33.2], [-7.77, 0.52, 30.53], [-5.92, 5.9, 29.26], [-5.92, 1.53, 27.93], [-5.92, 3.85, 41.14], [-4.07, 2.76, 39.82], [-4.07, 4.91, 38.53], [-5.92, 3.81, 35.81], [-4.07, 2.72, 34.51], [-4.07, 4.87, 33.2], [-5.92, 3.73, 30.52], [-4.07, 2.66, 29.21], [-4.08, 4.84, 27.94], [-11.46, 0.6, 41.14], [-9.61, 6.0, 39.82], [-9.61, 1.67, 38.53], [-11.47, 0.56, 35.81], [-9.62, 5.96, 34.51], [-9.62, 1.63, 33.2], [-11.46, 0.54, 30.52], [-9.61, 5.92, 29.25], [-9.62, 1.56, 27.92], [-9.61, 3.85, 41.14], [-7.76, 2.76, 39.82], [-7.76, 4.91, 38.53], [-9.62, 3.81, 35.81], [-7.77, 2.72, 34.51], [-7.77, 4.87, 33.2], [-9.61, 3.74, 30.51], [-7.77, 2.66, 29.21], [-7.76, 4.84, 27.94], [-0.37, 0.6, 41.14], [-13.31, 6.0, 39.82], [-13.31, 1.67, 38.53], [-0.38, 0.56, 35.81], [-13.31, 5.96, 34.51], [-13.31, 1.63, 33.2], [-0.37, 0.54, 30.52], [-13.31, 5.93, 29.24], [-13.31, 1.58, 27.92], [-13.31, 3.85, 41.14], [-11.46, 2.76, 39.82], [-11.46, 4.91, 38.53], [-13.31, 3.81, 35.81], [-11.47, 2.72, 34.51], [-11.47, 4.87, 33.2], [-13.31, 3.76, 30.5], [-11.46, 2.67, 29.21], [-11.46, 4.86, 27.94], [-2.22, 3.85, 41.14], [-0.37, 2.76, 39.82], [-0.37, 4.91, 38.53], [-2.22, 3.81, 35.81], [-0.37, 2.72, 34.51], [-0.37, 4.87, 33.2], [-2.23, 3.74, 30.51], [-0.37, 2.67, 29.21], [-0.38, 4.85, 27.93]], "relaxed_positions_A": [[-11.82, 6.48, 6.86], [-11.83, 3.24, 8.32], [-10.33, 0.0, 7.92], [-10.35, 2.03, 7.99], [-10.34, 4.46, 8.0], [-11.83, 0.0, 9.4], [-11.83, 3.24, 10.12], [-11.82, 6.49, 11.25], [-10.35, 3.24, 11.47], [-10.35, 5.19, 11.36], [-10.35, 1.3, 11.36], [-11.83, 3.24, 12.65], [-11.83, 0.0, 13.35], [-11.83, 3.24, 14.62], [-10.35, 0.0, 14.62], [-10.35, 1.97, 14.62], [-10.35, 4.51, 14.62], [-11.83, 0.0, 15.89], [-11.83, 3.24, 16.6], [-11.83, 0.0, 17.87], [-10.35, 3.24, 17.87], [-10.35, 5.22, 17.87], [-10.35, 1.27, 17.87], [-11.83, 3.24, 19.14], [-11.83, 0.0, 19.84], [-11.83, 3.2, 21.2], [-10.35, 6.43, 21.03], [-10.35, 1.95, 21.12], [-10.35, 4.54, 21.11], [-11.83, 6.47, 22.39], [-11.83, 3.26, 23.06], [-11.83, 6.49, 24.19], [-10.35, 3.25, 24.51], [-10.35, 5.27, 24.51], [-10.36, 1.22, 24.48], [-11.83, 3.21, 25.59], [-8.86, 6.48, 6.86], [-8.87, 3.24, 8.32], [-7.38, 0.0, 7.92], [-7.39, 2.03, 7.99], [-7.39, 4.46, 8.0], [-8.87, 0.0, 9.4], [-8.87, 3.24, 10.12], [-8.86, 6.49, 11.25], [-7.39, 3.24, 11.47], [-7.39, 5.19, 11.36], [-7.39, 1.3, 11.36], [-8.87, 3.24, 12.65], [-8.87, 0.0, 13.35], [-8.87, 3.24, 14.62], [-7.39, 0.0, 14.62], [-7.39, 1.97, 14.62], [-7.39, 4.51, 14.62], [-8.87, 0.0, 15.89], [-8.87, 3.24, 16.6], [-8.87, 0.0, 17.87], [-7.39, 3.24, 17.87], [-7.39, 5.22, 17.87], [-7.39, 1.27, 17.87], [-8.87, 3.24, 19.14], [-8.87, 0.0, 19.84], [-8.87, 3.2, 21.2], [-7.39, 6.43, 21.03], [-7.39, 1.95, 21.11], [-7.39, 4.54, 21.12], [-8.87, 6.49, 22.39], [-8.87, 3.24, 23.07], [-8.87, 0.01, 24.19], [-7.39, 3.25, 24.53], [-7.39, 5.28, 24.48], [-7.4, 1.23, 24.52], [-8.88, 3.26, 25.6], [-5.9, 6.48, 6.86], [-5.91, 3.24, 8.32], [-4.42, 0.0, 7.92], [-4.43, 2.03, 7.99], [-4.43, 4.46, 8.0], [-5.91, 0.0, 9.4], [-5.91, 3.24, 10.12], [-5.9, 6.49, 11.25], [-4.44, 3.24, 11.47], [-4.44, 5.19, 11.36], [-4.44, 1.3, 11.36], [-5.91, 3.24, 12.65], [-5.91, 0.0, 13.35], [-5.91, 3.24, 14.62], [-4.44, 0.0, 14.62], [-4.44, 1.97, 14.62], [-4.44, 4.51, 14.62], [-5.91, 0.0, 15.89], [-5.91, 3.24, 16.6], [-5.91, 0.0, 17.87], [-4.44, 3.24, 17.87], [-4.44, 5.22, 17.87], [-4.44, 1.27, 17.87], [-5.91, 3.24, 19.14], [-5.91, 0.0, 19.84], [-5.91, 3.2, 21.21], [-4.44, 6.43, 21.03], [-4.44, 1.95, 21.11], [-4.44, 4.54, 21.12], [-5.91, 0.01, 22.39], [-5.92, 3.23, 23.07], [-5.92, 0.01, 24.2], [-4.44, 3.25, 24.53], [-4.44, 5.28, 24.48], [-4.43, 1.23, 24.52], [-5.92, 3.29, 25.61], [-2.95, 6.48, 6.86], [-2.95, 3.24, 8.32], [-1.46, 0.0, 7.92], [-1.47, 2.03, 7.99], [-1.47, 4.46, 8.0], [-2.96, 0.0, 9.4], [-2.96, 3.24, 10.12], [-2.95, 6.49, 11.25], [-1.48, 3.24, 11.47], [-1.48, 5.19, 11.36], [-1.48, 1.3, 11.36], [-2.96, 3.24, 12.65], [-2.96, 0.0, 13.35], [-2.96, 3.24, 14.62], [-1.48, 0.0, 14.62], [-1.48, 1.97, 14.62], [-1.48, 4.51, 14.62], [-2.96, 0.0, 15.89], [-2.96, 3.24, 16.6], [-2.96, 0.0, 17.87], [-1.48, 3.24, 17.87], [-1.48, 5.22, 17.87], [-1.48, 1.27, 17.87], [-2.96, 3.24, 19.14], [-2.96, 0.0, 19.84], [-2.96, 3.2, 21.2], [-1.48, 6.43, 21.03], [-1.48, 1.95, 21.12], [-1.48, 4.54, 21.11], [-2.96, 6.49, 22.39], [-2.96, 3.24, 23.07], [-2.96, 0.01, 24.19], [-1.48, 3.25, 24.52], [-1.48, 5.27, 24.51], [-1.47, 1.23, 24.48], [-2.95, 3.26, 25.6], [-14.78, 6.48, 6.86], [-14.78, 3.24, 8.32], [-13.29, 0.0, 7.92], [-13.3, 2.03, 7.99], [-13.3, 4.46, 8.0], [-14.79, 0.0, 9.4], [-14.79, 3.24, 10.12], [-14.78, 6.49, 11.25], [-13.31, 3.24, 11.47], [-13.31, 5.19, 11.36], [-13.31, 1.3, 11.36], [0.0, 3.24, 12.65], [0.0, 0.0, 13.35], [0.0, 3.24, 14.62], [-13.31, 0.0, 14.62], [-13.31, 1.97, 14.62], [-13.31, 4.51, 14.62], [0.0, 0.0, 15.89], [0.0, 3.24, 16.6], [0.0, 0.0, 17.87], [-13.31, 3.24, 17.87], [-13.31, 5.22, 17.87], [-13.31, 1.27, 17.87], [0.0, 3.24, 19.14], [0.0, 0.0, 19.84], [-0.0, 3.19, 21.2], [-13.31, 6.42, 21.03], [-13.31, 1.94, 21.12], [-13.31, 4.54, 21.1], [0.0, 6.47, 22.39], [-0.0, 3.26, 23.06], [-0.0, 6.49, 24.19], [-13.31, 3.25, 24.51], [-13.31, 5.27, 24.53], [-13.31, 1.22, 24.46], [0.0, 3.21, 25.59], [-4.07, 0.59, 41.24], [-2.22, 5.99, 39.92], [-2.22, 1.66, 38.63], [-4.07, 0.55, 35.92], [-2.22, 5.95, 34.61], [-2.22, 1.62, 33.3], [-4.07, 0.53, 30.64], [-2.22, 5.91, 29.36], [-2.22, 1.54, 28.01], [-7.76, 0.59, 41.24], [-5.91, 5.99, 39.92], [-5.91, 1.66, 38.63], [-7.77, 0.55, 35.92], [-5.92, 5.95, 34.61], [-5.92, 1.62, 33.3], [-7.76, 0.53, 30.64], [-5.92, 5.91, 29.36], [-5.92, 1.52, 28.01], [-5.91, 3.84, 41.24], [-4.07, 2.75, 39.92], [-4.06, 4.9, 38.63], [-5.92, 3.8, 35.92], [-4.07, 2.71, 34.61], [-4.07, 4.86, 33.3], [-5.92, 3.73, 30.61], [-4.07, 2.66, 29.3], [-4.08, 4.85, 28.03], [-11.46, 0.59, 41.24], [-9.61, 5.99, 39.92], [-9.61, 1.66, 38.63], [-11.46, 0.55, 35.92], [-9.62, 5.95, 34.61], [-9.62, 1.62, 33.3], [-11.46, 0.53, 30.63], [-9.61, 5.92, 29.36], [-9.61, 1.54, 28.01], [-9.61, 3.84, 41.24], [-7.76, 2.75, 39.92], [-7.76, 4.9, 38.63], [-9.62, 3.8, 35.92], [-7.77, 2.71, 34.61], [-7.77, 4.86, 33.3], [-9.61, 3.74, 30.61], [-7.77, 2.66, 29.3], [-7.76, 4.85, 28.03], [-0.37, 0.59, 41.24], [-13.31, 5.99, 39.92], [-13.31, 1.66, 38.63], [-0.37, 0.55, 35.92], [-13.31, 5.95, 34.61], [-13.31, 1.62, 33.3], [-0.38, 0.53, 30.63], [-13.31, 5.92, 29.35], [-13.31, 1.56, 28.01], [-13.31, 3.84, 41.24], [-11.46, 2.75, 39.92], [-11.46, 4.9, 38.63], [-13.31, 3.8, 35.92], [-11.46, 2.71, 34.61], [-11.46, 4.86, 33.3], [-13.31, 3.75, 30.61], [-11.46, 2.67, 29.3], [-11.46, 4.86, 28.03], [-2.22, 3.84, 41.24], [-0.37, 2.75, 39.92], [-0.37, 4.9, 38.63], [-2.22, 3.8, 35.92], [-0.37, 2.71, 34.61], [-0.37, 4.86, 33.3], [-2.23, 3.74, 30.61], [-0.37, 2.67, 29.3], [-0.38, 4.86, 28.03]], "largest_force_eV_per_A": 0.014}, "notes_on_the_results": {"warnings": ["PtSe₂ has few states at its Fermi level, which its faces, strain or doping can therefore move, and it's calculated without spin–orbit coupling. On this k-mesh its slab shows a gap of 0.37 eV, within which that level is unsure, and the standard errors allow half of it.", "The calculated cell of PtSe₂ differs in shape from its measured one by over 5%, so the fit and the strains may not be the real crystal's."]}, "run_times": ["structure search with the learned potential PET-MAD and D3 (252 atoms): 520 s on 16 vCPUs (AMD EPYC).", "r²SCAN+rVV10 potentials and edges of a bulk crystal in our DFT code (6 atoms): 4 s on 16 vCPUs (AMD EPYC).", "HSE06 band edges of a bulk crystal in our DFT code (6 atoms): 6 s on 16 vCPUs (AMD EPYC).", "r²SCAN+rVV10 relaxation of a slab in our DFT code, 3 runs (72 to 252 atoms): 73 to 3,629 s each on 16 vCPUs (Intel Xeon).", "r²SCAN+rVV10 single point of a slab in our DFT code, 2 runs (180 to 252 atoms): 156 to 1,547 s each on 60 vCPUs (AMD EPYC, Intel Xeon).", "r²SCAN+rVV10 single point of a slab in our DFT code (72 atoms): 169 s on 16 vCPUs (Intel Xeon)."]}